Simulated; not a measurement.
{"formula": "BaCuP", "space_group": "P6_3/mmc", "property": "Seebeck coefficient against doping and temperature", "of": {"carriers": "electrons"}, "method": {"name": "Boltzmann equation at a constant relaxation time, on HSE06's bands with spin–orbit coupling, as our own script fitted them to its levels and r²SCAN's", "program": "The DFT code and BoltzTraP2 26.3.1", "known_error": "In our tests on five undoped semimetals at 300 K, it had the wrong sign in two, and missed the measured coefficients by 8 to 79 μV/K, while it gave another, Fe₂VAl, a false gap of about 1 eV. In later tests with the DFT code on ScAs and WSi₂, whose bands overlap by over 1 eV, it had the right signs, and missed their small coefficients by up to 7 μV/K. Our only test on a doped crystal whose bands overlap by over 0.1 eV in r²SCAN was Cu₃SbSe₄, which is really a semiconductor, and there it missed measured coefficients by up to 370 μV/K. Our checks add no k-points between the lines that a note describes, so a value can occasionally be off by several times what they show, above all where many bands cross near an edge, as in a supercell."}, "notes": ["Each mass is that of one parabolic band with as many electrons and the same conductivity or Seebeck coefficient. Those are of the electrons alone, and count the undoped crystal's own among them.", "The values without an axis are for grains of all orientations side by side.", "While one sign of carrier conducts, the coefficient depends on how the relaxation time changes with energy, and not on its length. The second set of values has scattering in proportion to the density of states, which in doped crystals missed measurements by more, nearly always falling short, and sometimes had the wrong sign. Among undoped semimetals it had the measured sign in CoSi, NbP, NbAs, TaAs and ScAs, but on r²SCAN's bands not in Fe₂VAl.", "Doping only moves the Fermi level in the static crystal's bands, which is crude at 10²¹ per cm³. Phonon drag and polarons are left out, and whether the crystal can be so doped or so heated isn't calculated."], "caution": "Some of these results are doubtful; see the notes after them.", "values": {"net_doping_per_cm3": [1e+18, 1e+19, 1e+20, 1e+21], "seebeck_coefficient_microvolt_per_K": {"300 K": [1, -59, -97, -27], "600 K": [11, -12, -122, -55], "900 K": [10, -1, -91, -84]}, "seebeck_coefficient_with_scattering_by_density_of_states_microvolt_per_K": {"300 K": [47, 14, -55, -5], "600 K": [50, 40, -42, -11], "900 K": [44, 40, -5, -19]}, "seebeck_coefficient_by_axis_microvolt_per_K": {"a": {"300 K": [30, -33, -96, -29], "600 K": [40, 18, -112, -59], "900 K": [39, 28, -70, -90]}, "c": {"300 K": [-125, -153, -98, -23], "600 K": [-128, -141, -149, -45], "900 K": [-134, -140, -160, -66]}}, "conductivity_over_relaxation_time_1e18_per_ohm_m_s": {"300 K": [1.9, 1.9, 7.2, 50], "600 K": [4.9, 4.9, 7.8, 49], "900 K": [8.8, 8.7, 10, 47]}, "conductivity_over_relaxation_time_by_axis_1e18_per_ohm_m_s": {"a": {"300 K": [2.3, 2.3, 7.7, 55], "600 K": [6.1, 6.0, 8.6, 54], "900 K": [11, 11, 12, 52]}, "c": {"300 K": [1.0, 1.3, 6.2, 40], "600 K": [2.5, 2.7, 6.3, 38], "900 K": [4.3, 4.5, 7.1, 36]}}, "undoped_seebeck_coefficient_microvolt_per_K": {"300 K": 9, "600 K": 13, "900 K": 12}, "undoped_seebeck_coefficient_with_scattering_by_density_of_states_microvolt_per_K": {"300 K": 50, "600 K": 51, "900 K": 44}, "undoped_seebeck_coefficient_by_axis_microvolt_per_K": {"a": {"300 K": 36, "600 K": 42, "900 K": 40}, "c": {"300 K": -120, "600 K": -127, "900 K": -133}}, "undoped_conductivity_over_relaxation_time_1e18_per_ohm_m_s": {"300 K": 1.9, "600 K": 5.0, "900 K": 8.8}, "undoped_conductivity_over_relaxation_time_by_axis_1e18_per_ohm_m_s": {"a": {"300 K": 2.3, "600 K": 6.2, "900 K": 11}, "c": {"300 K": 0.99, "600 K": 2.5, "900 K": 4.3}}, "undoped_carriers_of_each_sign_per_cm3": {"300 K": 1e+19, "600 K": 3e+19, "900 K": 6e+19}, "fermi_level_above_the_conduction_band_bottom_eV": {"300 K": [0.0, 0.01, 0.09, 0.38], "600 K": [-0.02, -0.01, 0.07, 0.37], "900 K": [-0.02, -0.02, 0.05, 0.35]}, "conductivity_mass_in_electron_masses": {"300 K": [0.37, 0.37, 0.39, 0.56], "600 K": [0.41, 0.41, 0.42, 0.58], "900 K": [0.45, 0.45, 0.46, 0.6]}, "seebeck_mass_in_electron_masses": {"300 K": [0.75, 0.75, 0.77, 0.9], "600 K": [0.78, 0.78, 0.79, 0.93], "900 K": [0.82, 0.82, 0.83, 0.99]}, "highest_power_factor_over_relaxation_time_1e10_W_per_m_K2_s": {"300 K": 6.7, "600 K": 18, "900 K": 33}, "doping_at_that_power_factor_per_cm3": {"300 K": 1e+20, "600 K": 3e+20, "900 K": 1e+21}, "seebeck_coefficient_at_that_power_factor_microvolt_per_K": {"300 K": -97, "600 K": -99, "900 K": -85}, "with_a_coefficient_of_at_least_100_microvolt_per_K": {"highest_power_factor_over_relaxation_time_1e10_W_per_m_K2_s": {"300 K": 6.7, "600 K": 18, "900 K": 32}, "doping_at_that_power_factor_per_cm3": {"300 K": 9e+19, "600 K": 3e+20, "900 K": 6e+20}, "seebeck_coefficient_at_that_power_factor_microvolt_per_K": {"300 K": -102, "600 K": -101, "900 K": -101}}, "overlap_of_these_bands_eV": 0.02}, "structure": {"cell": {"a": 4.189, "c": 9.21}, "sites": [["Ba", "2a", 0, 0, 0], ["Cu", "2c", "1/3", "2/3", 0.25], ["P", "2d", "1/3", "2/3", 0.75]], "relaxed_in": "r²SCAN", "starting_structure": "a calculated one from the Materials Project"}, "ground_state": {"method": "r²SCAN", "program": "dft", "energy_above_hull_meV_per_atom": 0, "magnetic_order": "none"}, "notes_on_the_results": {"notes": ["The bands are r²SCAN's, corrected by a fit to HSE06's own levels at 46 k-points. Near the edges the fit misses a point that is left out of it by about 1 meV, on average.", "The bands have an overlap of 0.02 eV, against an overlap of 0.45 eV in r²SCAN with spin–orbit coupling. A narrow gap or an overlap can change much with the method, and these results with it.", "Within 0.3 eV of their bottom, the conduction bands have minima at M (3 valleys). Valleys with a barrier of under 15 meV between them count as one. Where two bands cross, the interpolation can make the crossing look like a valley.", "The sums count the calculated bands' states within 1.2 eV of the band edges, with BoltzTraP2's limit on the Fermi function's argument (fd._FD_XMAX) set to 60. For the second set, our script finds the mean squared velocity at each energy in bins of 0.005 meV, on up to eight randomly shifted k-meshes.", "BoltzTraP2 interpolated the bands from 238 k-points that symmetry leaves distinct, and misses further points near the edges by about 2 meV. The crystal's lattice planes lie up to 9.2 Å apart, so each k-point near a band edge was put on a line of 16 across the zone, at right angles to those planes. As a check, the sums were repeated with lines of half as many, and with a Fourier series that is smoother from one line to the next, and on a coarser mesh of the interpolated bands, each time with other random shifts. That changes the given tables of Seebeck coefficients and conductivities by 2% or less, with a coefficient's size taken as at least 86 μV/K and at most 500.", "If the real crystal has a gap, even HSE06 may leave it too narrow or closed, since the structure was relaxed without one, which can move the bonds that set it.", "The undoped crystal's own electrons and holes change the coefficient by 10 μV/K or more up to 10¹⁹ per cm³ at 300 K, up to 10²⁰ at 600 K and up to 10²⁰ at 900 K, and the second set's often at heavier doping and lower temperature too. Those values, of which some even have their sign reversed, hang on the overlap, and on giving electrons and holes the same relaxation time.", "The undoped values hang on the overlap, and the coefficient above all on the assumption that electrons and holes have the same relaxation time.", "The highest power factor is sought among the dopings of 10¹⁷ to 10²¹ per cm³ that give the coefficient the carriers' own sign, and leave the Fermi level within 0.5 eV of the overlap. At 300, 600 and 900 K its coefficient is under 100 μV/K in size, so the carriers' own conduction of heat would leave a poor thermoelectric.", "The remaining notes are on the crystal's structure and ground state.", "Learned potentials relaxed some other structures of this formula and put them higher, and DFT didn't calculate them, so one may still be lower."]}, "run_times": {"this_property": ["r²SCAN+SOC single point with band energies, 7 runs (6 atoms, 500 k-points): from 7 s (bands at 10 k-points) to 31 s (bands at 116 k-points) on 16 vCPUs, summing to 2.2 min.", "Gaussian-process model of a hybrid's correction to the bands, 3 runs: 1 to 3 s each on 4 vCPUs (Intel Xeon), summing to 6 s.", "HSE06+SOC single point with band energies, 2 runs (6 atoms, 50 k-points, light settings): 62 s (bands at 16 k-points) and 75 s (bands at 20 k-points) on 16 vCPUs (AMD EPYC).", "BoltzTraP2, band interpolation and Boltzmann transport, 4 runs (6 atoms, 6 bands): from 23 s to 31 s (both of those: 238 irreducible k-points) on 4 vCPUs (AMD EPYC), summing to 1.8 min.", "BoltzTraP2, band interpolation and search for valleys (6 atoms, 6 bands, 128 irreducible k-points): 16 s on 4 vCPUs (AMD EPYC).", "Together these used 81 vCPU-minutes."]}}